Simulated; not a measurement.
{"formula": "K3TlBi2Se6", "space_group": "C2/m", "property": "electric field gradients and quadrupole couplings", "method": {"name": "r²SCAN+rVV10", "program": "dft", "known_error": "In our tests on 74 crystals, 83 quadrupole couplings of various elements lay typically 10% from the measured ones, and within 25% four times in five, though small ones can be far off."}, "notes": ["The gradients are for atoms at rest. Vzz is the tensor's principal value of largest size. A coupling is the size of eQVzz/h, for the isotope's tabulated quadrupole moment Q (Stone, IAEA, INDC(NDS)-0833, 2021, and for Bi arXiv:2503.19488). A site's number counts its element's sites in the structure's order. The gradients are calculated with harder PAW data than usual, which can change the gradients at elements other than Bi by about a tenth.", "Spin–orbit coupling is left out, which can move the gradients at and beside Tl and Bi. In our tests it moved some heavy elements' by next to nothing, and Bi's in Bi₂Se₃ by over half.", "The remaining notes are on the crystal's structure and ground state.", "Without spin–orbit coupling, a narrow gap in r²SCAN+rVV10 of a compound of Sb, Te, Hg or Tl can be too wide as well as too narrow."], "structure": {"cell": {"a": 7.32, "b": 12.682, "c": 8.011, "beta": 107.73}, "sites": [["K", "2a", 0, 0, 0], ["K", "4g", 0, 0.3309, 0], ["Tl", "2d", 0, 0.5, 0.5], ["Bi", "4h", 0, 0.1664, 0.5], ["Se", "4i", 0.2455, 0, 0.713], ["Se", "8j", 0.2336, 0.337, 0.7123]], "relaxed_in": "r²SCAN+rVV10", "starting_structure": "a calculated one from the Alexandria database"}, "values": {"sites": {"K1": {"Vzz_1e21_V_per_m2": -1.35, "asymmetry": 0.23, "isotope": "39K", "quadrupole_coupling_size_MHz": 1.97, "highest_NQR_line_MHz": 0.994}, "K2": {"Vzz_1e21_V_per_m2": -1.32, "asymmetry": 0.09, "isotope": "39K", "quadrupole_coupling_size_MHz": 1.93, "highest_NQR_line_MHz": 0.967}, "Tl": {"Vzz_1e21_V_per_m2": 2.26, "asymmetry": 0.01}, "Bi": {"Vzz_1e21_V_per_m2": 1.38, "asymmetry": 0.06, "Vzz_axis": "at 56° to its shortest bond (to Se)", "isotope": "209Bi", "quadrupole_coupling_size_MHz": 14.1, "highest_NQR_line_MHz": 2.35}, "Se1": {"Vzz_1e21_V_per_m2": 5.53, "asymmetry": 0.72}, "Se2": {"Vzz_1e21_V_per_m2": 5.48, "asymmetry": 0.79}}}, "ground_state": {"method": "r²SCAN+rVV10", "program": "dft", "energy_above_hull_meV_per_atom": 35, "magnetic_order": "none"}, "notes_on_the_results": {"notes": ["By Löwdin's projections, Bi's p orbital along the axis of Vzz holds 0.76 electrons, and the two across it 0.74 each on average. These counts move charge from anions to cations, so they compare only between sites with like neighbours, and to about 0.03 electron. In our tests an imbalance of under 0.2 electron followed the gradient poorly."]}, "run_times": {"this_property": ["r²SCAN+rVV10 single point with electric field gradients (12 atoms, 108 k-points, 800 eV cutoff): 32 s on 16 vCPUs (Intel Xeon).", "r²SCAN+rVV10 single point (12 atoms, 108 k-points): 13 s on 16 vCPUs (AMD EPYC).", "Together these used 12 vCPU-minutes."]}}